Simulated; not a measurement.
{"formula": "Pd3B", "space_group": "Imm2", "property": "Bader charges", "method": {"name": "r²SCAN, with Bader's analysis of the density", "program": "our DFT code", "known_error": "In our tests on over 100 crystals, our DFT code's and VASP's mean charges of an element differed by 0.01 e in the median, and by about 0.3 e at most, in perchlorates, where our DFT code's match a calculation with all the electrons."}, "notes": ["Sites are numbered by element in the order of the structure's list, and are given only where an element's atoms differ by 0.05 e or more.", "A Bader charge is not an oxidation state: in a salt it's usually smaller, and in an alloy it also counts how the atoms share the space.", "Our own script averages the atoms' charges, and gives any maximum of the density on a bond between two like atoms of a non-metal or metalloid to those atoms.", "Electrons between the atoms, as in an electride, count as an atom's unless the density has a maximum there."], "values": {"mean_charges_e": {"Pd": -0.11, "B": 0.34}, "charges_of_unlike_sites_e": {"Pd1": -0.15, "Pd2": -0.1}, "mean_basin_volumes_Å3": {"Pd": 15.3, "B": 6.5}}, "structure": {"cell": {"a": 2.833, "b": 7.741, "c": 4.778}, "sites": [["Pd", "2a", 0, 0, 0], ["Pd", "4d", 0, 0.1813, 0.4999], ["B", "2b", 0, 0.5, 0.1677]], "relaxed_in": "r²SCAN", "starting_structure": "a calculated one from the Alexandria database"}, "ground_state": {"method": "r²SCAN", "program": "our DFT code", "energy_above_hull_meV_per_atom": 43, "magnetic_order": "none"}, "notes_on_the_results": {"notes": ["The remaining notes are on the crystal's structure and ground state.", "The crystal lies 43 meV per atom above another structure of this formula, a measured one (COD 1511295) in space group Pnma."]}, "run_times": {"this_property": ["Our DFT code, r²SCAN single point with Bader charges (4 atoms, 4,608 k-points): 43 s on 4 vCPUs (AMD EPYC)."]}}